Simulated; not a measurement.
{"formula": "Na2Co2(C2O4)3·2H2O", "space_group": "P2_1/c", "property": "a calculation that gave no result", "of": {"calculation": "magnetocrystalline anisotropy", "settings": {"functional": "r2SCAN", "self-consistent": false}}, "method": {"name": "magnetocrystalline anisotropy, for the crystal as relaxed in r²SCAN+U+rVV10 (U = 2.3 eV on Co)", "program": "dft"}, "notes": ["The remaining notes are on the crystal's structure and ground state.", "In our tests on oxides, the gap in r²SCAN with a U missed measured ones by 0.5 eV on average, and was about as often too wide as too narrow.", "r²SCAN+U+rVV10 can choose the wrong magnetic order, or give one to a crystal that really has none."], "structure": {"cell": {"a": 5.868, "b": 15.486, "c": 6.81, "beta": 99.61}, "sites": [["Na", "4e", 0.0371, 0.1834, 0.1875], ["Co", "4e", 0.2365, 0.1001, 0.7865], ["H", "4e", 0.3334, 0.026, 0.1409], ["H", "4e", 0.4661, 0.117, 0.1513], ["C", "4e", 0.002, 0.5369, 0.0766], ["C", "4e", 0.2918, 0.6503, 0.7116], ["C", "4e", 0.44, 0.7334, 0.7461], ["O", "4e", 0.0771, 0.6607, 0.672], ["O", "4e", 0.1089, 0.1041, 0.4816], ["O", "4e", 0.1145, 0.5251, 0.248], ["O", "4e", 0.3238, 0.0857, 0.0919], ["O", "4e", 0.3484, 0.2246, 0.7639], ["O", "4e", 0.3437, 0.6983, 0.2826], ["O", "4e", 0.4015, 0.5801, 0.726]], "relaxed_in": "r²SCAN+U+rVV10 (U = 2.3 eV on Co)", "starting_structure": "a measured one from the Crystallography Open Database"}, "ground_state": {"method": "r²SCAN+U+rVV10", "program": "dft", "energy_above_hull_meV_per_atom": 76, "magnetic_order": "antiferromagnetic"}, "notes_on_the_results": {"notes": ["The anisotropy is not settled, since the spins' response to spin–orbit coupling comes out unstable. An unstable response may be the method's fault, or the calculated collinear order may be no minimum."]}, "run_times": {"this_calculation": ["r²SCAN single point with force-theorem magnetic anisotropy, stopped by an error, 2 runs (112 atoms, 8 k-points, spin-polarised): 21 to 22 min each on 16 vCPUs (AMD EPYC).", "r²SCAN single point with force-theorem magnetic anisotropy, stopped by an error (112 atoms, 8 k-points, spin-polarised): 23 min on 32 vCPUs (AMD EPYC).", "Together these used 24 vCPU-hours."]}}